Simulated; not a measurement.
{"formula": "Sr2RuO4", "space_group": "I4/mmm", "property": "the elastic constants, and the bulk, shear and Young's moduli, in a hybrid", "method": {"name": "small strains in a hybrid, starting from the crystal as relaxed in PBE0", "program": "dft", "run_in": "PBE0", "as_run": ["The DFT code strained the relaxed crystal in PBE0. Its stresses aren't corrected for its coarse k-mesh, since r²SCAN may not hold this insulator's state."], "in_general": "The crystal is strained slightly along each independent direction, in the hybrid that relaxed it and its own magnetic order. Each cell's atoms are relaxed on a coarse k-mesh, and r²SCAN's change of stress on a fine one corrects for that, except in a magnetic or correlated insulator, or where a strain nearly closes r²SCAN's gap. The moduli are Hill's means at 0 K. The DFT code relaxes the crystal and each strained cell's atoms, and gives the stresses. Our own scripts combine them and fit the constants."}, "notes": ["The DFT code strained the relaxed crystal in PBE0. Its stresses aren't corrected for its coarse k-mesh, since r²SCAN may not hold this insulator's state."], "values": {"bulk_modulus_in_GPa": 146, "shear_modulus_in_GPa": 78, "Young's_modulus_in_GPa": 199}, "structure": {"cell": {"a": 3.874, "c": 12.701}, "sites": [["Sr", "4e", 0, 0, 0.3526], ["Ru", "2a", 0, 0, 0], ["O", "4c", 0, 0.5, 0], ["O", "4e", 0, 0, 0.1614]], "relaxed_in": "PBE0", "starting_structure": "a measured one from the Crystallography Open Database"}, "notes_on_the_results": {"notes": ["Elastic constants in GPa (atoms relaxed under strains of about 1%, x along a and y in the plane of a and b, averaged over magnetic domains): C₁₁ = 308, C₁₂ = 76.4, C₁₃ = 72.4, C₃₃ = 259, C₄₄ = 64.5, C₆₆ = 58.8.", "A polycrystal, by Hill's mean: bulk modulus 146 GPa, shear modulus 78.1 GPa, Young's modulus 199 GPa, Poisson's ratio 0.27."]}, "run_times": {"this_calculation": ["PBE0 relaxation in a fixed cell for the elastic constants, 7 runs (14 atoms, 90 k-points, spin-polarised): from 10 min (6 steps) to 56 min (8 steps) on 16 vCPUs, summing to 3.4 h."]}}